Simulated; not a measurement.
{"series": "A molecule parts over two of the surface's atoms (the etchant: HX; the proton's relay: none; the surface: bare rutile TiO₂(110); the earlier steps: 1 × HX on one Ti; the atoms to which its halves are drawn: Ti and O)", "what_changes": "the halogen X", "about": "These values are gathered from the members' own records, and the series may have further members that aren't given here. A pair of members is compared in the methods that have both. The methods disagree on it if two put it in opposite orders, each by more than any stated margin, and it's otherwise too close to tell if one is within that margin. Signs are counted likewise. A percentage is null where the mean size is within the margin. Agreement between methods doesn't show that they're right.", "quantities": [{"quantity": "the adsorption energy, in eV", "methods_and_checks": ["Plane-wave PAW DFT on slabs in the DFT code, with no zero-point terms. A learned potential proposed the structures, r²SCAN+rVV10 converged them, and any other method is a single point on those. This sort of step hasn't been checked against measurements. Where 17 saddles from the same search were set against experiments, mostly for small molecules on silicon and metals, r²SCAN+rVV10's energy from the gas was off by 0.38 eV on average (70% of their mean size), and too low in 16. RPBE has no dispersion term, so can put a state that dispersion binds, as it does a large adsorbed molecule, far too high. The methods' agreement is therefore also counted without it."], "members": [{"member": "F", "note": "Its own record lists a doubt.", "HSE06-D3(BJ)": -0.81, "rev-vdW-DF2": -0.78, "RPBE": -0.22, "ωB97M-V": -0.84}, {"member": "Cl", "note": "Its own record lists a doubt.", "r²SCAN+rVV10": -0.7, "HSE06-D3(BJ)": -0.7, "rev-vdW-DF2": -0.58, "RPBE": 0.07, "ωB97M-V": -0.55}, {"member": "Br", "note": "Its own record lists a doubt. Its path starts after some of the surface's atoms have changed their bonds, whose barrier wasn't calculated.", "r²SCAN+rVV10": -0.67, "HSE06-D3(BJ)": -0.72, "rev-vdW-DF2": -0.55, "RPBE": 0.12, "ωB97M-V": -0.48}]}]}